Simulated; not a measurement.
{"formula": "C16H12ClFO3S", "space_group": "P-1", "property": "effective masses", "method": {"name": "r²SCAN+rVV10 without spin–orbit coupling or phonons, as the bare bands' conductivity masses, averaged over each edge's carriers at 300 K", "program": "The DFT code and BoltzTraP2 26.3.1"}, "notes": ["A carrier's mass is the harmonic mean over directions.", "The distance to the next band is the least at one k-point, among the states within 0.1 eV of the edge.", "A density-of-states mass gives the effective density of states at 300 K, and can lie under the conductivity mass where a band isn't parabolic.", "Values are capped at 50 mₑ. A heavier mass is only rough, and the interpolation's noise can make it far too light.", "Coordinates of k are in the reciprocal axes of the conventional cell.", "The remaining notes are on the crystal's structure and ground state.", "In a crystal of molecules, the gap in r²SCAN+rVV10 was typically 35 to 45% narrower than by G₀W₀ in our tests."], "values": {"electron_mass_mₑ": 13, "electron_masses_by_direction_mₑ": {"at 12° from [10−1]": 9.3, "at 9° from the normal to the ac plane": 12, "at 4° from [101]": 27}, "electron_density_of_states_mass_mₑ": 9.6, "effective_density_of_conduction_states_at_300_K_per_cm3": 7.5e+20, "conduction_bottom_at": "Γ", "distance_to_the_next_conduction_band_eV": 0.0, "hole_mass_mₑ": 9.4, "hole_masses_by_direction_mₑ": {"at 5° from a": 3.9, "at 19° from the normal to the ac plane": 22, "at 8° from the normal to the ab plane": "over 50"}, "hole_density_of_states_mass_mₑ": 8.7, "effective_density_of_valence_states_at_300_K_per_cm3": 6.4e+20, "valence_top_at": "zone-boundary point k = (0, 0, 0.5)", "distance_to_the_next_valence_band_eV": 0.02}, "structure": {"cell": {"a": 8.21, "b": 9.751, "c": 9.933, "alpha": 73.99, "beta": 67.09, "gamma": 74.77}, "sites": [["C", "2i", 0.0148, 0.2954, 0.4979], ["C", "2i", 0.0851, 0.9188, 0.3381], ["C", "2i", 0.089, 0.0065, 0.6376], ["C", "2i", 0.1259, 0.776, 0.4061], ["C", "2i", 0.1117, 0.6493, 0.0049], ["C", "2i", 0.1556, 0.6045, 0.8714], ["C", "2i", 0.1774, 0.5695, 0.1177], ["C", "2i", 0.1912, 0.2219, 0.4719], ["C", "2i", 0.2286, 0.078, 0.5401], ["C", "2i", 0.2721, 0.4749, 0.8427], ["C", "2i", 0.2917, 0.4384, 0.0919], ["C", "2i", 0.3175, 0.4255, 0.701], ["C", "2i", 0.3367, 0.3964, 0.9562], ["C", "2i", 0.387, 0.3227, 0.1742], ["C", "2i", 0.3979, 0.9171, 0.8952], ["C", "2i", 0.4811, 0.2222, 0.0858], ["H", "2i", 0.014, 0.592, 0.554], ["H", "2i", 0.1156, 0.8952, 0.693], ["H", "2i", 0.0971, 0.6702, 0.7886], ["H", "2i", 0.1425, 0.6076, 0.2195], ["H", "2i", 0.199, 0.3991, 0.6957], ["H", "2i", 0.2641, 0.7212, 0.3827], ["H", "2i", 0.2722, 0.9165, 0.9897], ["H", "2i", 0.3654, 0.021, 0.5186], ["H", "2i", 0.4215, 0.3291, 0.6908], ["H", "2i", 0.3687, 0.9353, 0.7932], ["H", "2i", 0.3634, 0.5107, 0.6052], ["H", "2i", 0.4574, 0.0065, 0.8915], ["O", "2i", 0.3176, 0.4615, 0.378], ["O", "2i", 0.4524, 0.2656, 0.9532], ["O", "2i", 0.4679, 0.7737, 0.6182], ["S", "2i", 0.3717, 0.3139, 0.3554], ["Cl", "2i", 0.0356, 0.1876, 0.9675], ["F", "2i", 0.2211, 0.9882, 0.245]], "relaxed_in": "r²SCAN+rVV10", "starting_structure": "a measured one from the Crystallography Open Database"}, "ground_state": {"method": "r²SCAN+rVV10", "program": "dft", "energy_above_hull_meV_per_atom": 252, "magnetic_order": "none"}, "notes_on_the_results": {"notes": ["The valence band comes within 0.02 eV of its top at Γ too.", "Holes, whose edge lies at the zone-boundary point k = (0, 0, 0.5): 3.91 mₑ at 5° from a, 22.5 at 19° from the normal to the ac plane and 55 at 8° from the normal to the ab plane, with a harmonic mean of 9.41. Their band comes within 0.02 eV of that edge at Γ, where the gap counts as direct. Their density-of-states mass, with all bands and valleys, is 8.70 mₑ. At the edge's own wavevector, the next band lies 0.14 eV lower. Among the states within 0.1 eV of the edge, that vertical distance falls to about 0.02 eV."], "on_the_method": {"known_error": "We have no test on crystals of molecules or on bands as narrow as its electrons' and holes', whose masses depend strongly on the functional, and whose real carriers often hop as small polarons."}}, "run_times": {"this_property": ["r²SCAN+rVV10 single point with band energies, 6 runs (68 atoms, 18 k-points): from 13 s (bands at 2 k-points) to 2.3 min (bands at 284 k-points) on 16 vCPUs (Intel Xeon), summing to 7.7 min.", "BoltzTraP2, band interpolation and Boltzmann transport (68 atoms, 9 bands, 389 irreducible k-points): 4 s on 4 vCPUs (Intel Xeon).", "Together these used 2.1 vCPU-hours."]}}